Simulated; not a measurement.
{"material": "amorphous SiO₂/largely crystalline HfO₂ with an oxide layer of 75% Po and 25% Ra", "family": "dipole layers between amorphous silica and largely crystalline hafnia", "design": {"dopant": "Ra", "codopant": "Po", "share": 75}, "added_cations_1e14_per_cm2": {"Po": 5.44, "Ra": 1.81}, "method": "Learned potentials made this structure. NEP89 quenched the two films, and PET-MAD relaxed them, and then, with every mass set to 25 u, melted the middle of the stack at 5000 K, held it at 3200 K for 4.5 ps, cooled it to 1400 K in 9 ps and then to 100 K, and relaxed it. r²SCAN at 500 eV (PAW, Γ point, dipole correction) then relaxed it for up to 12 steps, towards 0.12 eV/Å. Atoms tagged 0 stayed where the potentials put them, and those tagged 2 moved as one body. The undoped stacks' and crystalline oxides' values were calculated beforehand in the DFT code, with the same PAW files. A threshold shift is the vacuum step of a blank, which is the same stack with a layer of HfO₂, less this stack's.", "check_against_measurements": "This method missed its check: for six elements, differences between mean shifts were 0.32 V off, where 0.25 was allowed and predicting no change gives 0.44. That supports a large change's direction, and not its size. The other quantities are unchecked. No measured shift was compared for Po. No measured shift was compared for Ra.", "limits": "There is no silicon channel, gate metal or fixed charge, and the layer was put at the interface by hand. The potentials have no explicit long-range electrostatics. PET-MAD's energies favour large dipoles more than r²SCAN's do, so it probably exaggerates differences between layers. The slab's free faces can set its gap. The melt's height is fixed by an assumed volume for each oxide, which the added thickness mostly repeats.", "note": "This is one small glass. Its step scatters from glass to glass by 0.6 to 1.2 V, depending on the layer, so only the mean of many is a prediction. A state's shares are as the DFT code divides it among the atoms, and another division would give other shares.", "zero_of_the_shifts": "The blank only adds HfO₂ to HfO₂, which should shift nothing, yet its vacuum step lies 0.26 ± 0.05 V from that of the stack with no layer, for an unknown cause. So the zero of these shifts is unsure by about that much, and those from the blank were mostly more negative than the measured ones.", "threshold_shift_of_all_cells_V": {"mean": -1.266, "standard_error": 0.074, "cells": 126, "mean_from_the_stack_with_no_layer": -0.997}, "r2SCAN": {"vacuum_step_hafnia_less_silica_eV": -0.361, "slab_gap_eV": 3.11, "highest_filled_state_shares": {"O": 0.94, "Si": 0.0, "Hf": 0.05, "Po": 0.0, "Ra": 0.0}, "lowest_empty_state_shares": {"O": 0.46, "Si": 0.04, "Hf": 0.01, "Po": 0.43, "Ra": 0.06}, "threshold_shift_V": -1.256, "largest_force_left_eV_per_angstrom": 0.288, "dopants": {"Po": {"effective_coordination_number": 3.86, "oxygen_bond_angstrom": 2.088, "share_of_its_oxygens_on_Si": 0.42, "share_of_its_oxygens_on_Hf": 0.42}, "Ra": {"effective_coordination_number": 6.33, "oxygen_bond_angstrom": 2.826, "share_of_its_oxygens_on_Si": 0.21, "share_of_its_oxygens_on_Hf": 0.86}}, "Si_O_Si_bridges": 42, "oxygens_on_one_Si": 12, "O_O_bonds": 0}, "structure_from_the_learned_potentials": {"cell_angstrom": [10.5, 10.5, 30.0], "elements": "O O O O Si O Si O O O O O Si O O Si Si Si O Si Si O O O Si O Si O O Si O O O Si O O O O O Si Si O O Si O O O O O Si Si O O O O O O Si Si O Si O O O Si Si O O Si O O Si O O Hf Hf O O O O O O O O O Hf Hf O Hf O Hf Hf Hf Hf O O Hf O Hf O O O O O O O O Hf Hf O Hf Hf Hf O O O Hf O O O O O O Hf O Hf O O O O O O Hf Hf O O O Hf O O O O Hf Hf Po O O O O O Po O O O Po Ra Po O O O Po O Ra O O Po", "tags": "1011000011011110101110010000111011011111000100010111010000001110010100101121121211222112121112222122121112122222112222212112111112122121111222121111111111111111111111", "positions_angstrom": [[5.357, 7.245, 10.729], [8.443, 6.073, 7.913], [1.902, 6.788, 13.271], [1.723, 3.936, 16.54], [9.724, 2.888, 8.394], [2.887, 0.908, 8.099], [4.263, 3.494, 7.067], [10.034, 6.24, 5.903], [1.016, 9.176, 10.069], [8.013, 4.251, 12.936], [4.219, 4.968, 6.4], [8.852, 6.611, 10.448], [3.197, 1.902, 9.368], [2.919, 6.751, 10.724], [3.04, 0.132, 14.734], [7.697, 0.242, 5.924], [0.248, 1.952, 10.802], [8.454, 5.959, 6.28], [7.834, 1.712, 14.654], [8.807, 5.156, 14.011], [2.088, 5.967, 11.849], [3.634, 6.554, 8.262], [2.22, 6.694, 6.097], [6.993, 8.14, 12.808], [1.938, 1.7, 7.012], [7.77, 4.581, 5.69], [6.352, 8.117, 6.184], [4.83, 7.526, 6.04], [7.879, 4.275, 10.246], [6.95, 1.73, 16.087], [10.003, 3.141, 11.657], [3.028, 2.708, 6.311], [8.914, 8.922, 9.177], [8.782, 5.384, 9.381], [8.655, 2.882, 7.207], [9.626, 1.799, 9.604], [5.066, 9.649, 11.781], [9.885, 4.402, 14.929], [1.834, 2.147, 10.312], [8.371, 3.439, 11.578], [7.491, 9.409, 8.567], [9.236, 10.458, 5.481], [0.541, 7.594, 7.998], [0.729, 9.552, 11.622], [6.641, 9.567, 5.452], [3.904, 3.24, 8.659], [10.012, 4.357, 9.029], [6.483, 9.992, 9.709], [6.643, 8.289, 7.767], [4.01, 7.32, 9.708], [5.548, 8.079, 12.163], [0.189, 0.583, 11.683], [7.672, 0.173, 7.558], [10.06, 8.506, 12.03], [0.144, 10.117, 7.765], [0.609, 8.67, 5.597], [5.844, 3.1, 6.896], [0.024, 8.908, 8.846], [0.727, 7.261, 6.398], [7.322, 1.73, 5.372], [9.832, 6.92, 11.708], [9.424, 6.403, 13.175], [4.0, 8.946, 9.423], [1.306, 0.767, 5.84], [0.179, 10.134, 6.135], [4.935, 10.041, 10.191], [0.671, 2.4, 7.813], [8.913, 8.271, 16.883], [3.73, 6.478, 6.664], [7.495, 7.1, 5.638], [4.288, 1.038, 10.224], [7.357, 3.101, 6.278], [2.059, 9.488, 12.532], [2.697, 7.432, 19.74], [7.408, 7.096, 24.2], [0.759, 3.6, 20.411], [7.162, 9.693, 18.539], [8.555, 1.847, 24.628], [1.602, 5.115, 19.149], [8.882, 3.598, 22.815], [10.004, 1.967, 20.948], [9.695, 0.162, 19.03], [3.305, 5.343, 24.625], [0.908, 3.594, 22.622], [0.868, 8.846, 24.58], [0.664, 0.242, 20.449], [3.498, 1.389, 19.301], [8.557, 8.845, 24.628], [8.666, 2.08, 19.108], [6.156, 3.599, 22.615], [6.155, 7.239, 20.472], [5.965, 3.402, 20.41], [0.956, 7.006, 20.454], [7.408, 3.597, 24.201], [3.311, 8.85, 24.624], [6.115, 8.848, 24.569], [4.747, 8.849, 23.095], [4.674, 3.163, 18.837], [9.999, 8.847, 23.106], [3.31, 1.847, 24.624], [5.287, 7.541, 18.573], [3.627, 3.597, 22.807], [7.554, 3.803, 19.295], [5.356, 5.344, 20.853], [10.391, 7.212, 18.805], [3.631, 7.097, 22.815], [3.679, 8.66, 16.733], [4.747, 1.849, 23.094], [7.41, 0.095, 24.201], [0.866, 1.848, 24.583], [9.998, 1.848, 23.107], [2.16, 3.595, 24.205], [6.265, 10.356, 20.438], [2.042, 2.085, 20.538], [8.88, 7.1, 22.81], [6.11, 5.348, 24.572], [2.16, 7.097, 24.205], [6.157, 7.095, 22.613], [0.909, 7.1, 22.621], [4.986, 8.836, 21.037], [3.63, 0.099, 22.808], [2.034, 10.421, 19.149], [7.264, 1.612, 20.456], [2.165, 0.096, 24.206], [8.134, 1.843, 17.191], [8.789, 8.574, 19.098], [10.341, 3.149, 18.663], [10.372, 5.334, 21.053], [2.999, 1.8, 17.408], [0.863, 5.351, 24.573], [7.757, 6.846, 19.351], [8.553, 5.349, 24.624], [4.744, 5.346, 23.097], [3.366, 7.075, 17.914], [6.114, 1.85, 24.568], [3.508, 3.189, 14.719], [4.812, 1.716, 20.987], [5.536, 9.357, 17.327], [4.186, 5.367, 17.168], [8.883, 0.097, 22.815], [0.909, 0.096, 22.625], [6.158, 0.096, 22.615], [3.992, 3.42, 16.82], [9.994, 5.35, 23.1], [3.168, 1.593, 13.364], [5.315, 1.747, 13.442], [4.878, 0.026, 18.885], [6.163, 0.315, 16.069], [1.689, 6.722, 16.683], [2.491, 4.471, 12.26], [6.953, 0.754, 13.058], [6.289, 7.988, 15.943], [1.199, 2.309, 14.028], [10.427, 8.815, 20.866], [2.806, 8.426, 14.24], [6.852, 5.443, 17.382], [8.033, 8.111, 15.039], [7.536, 2.041, 11.593], [4.461, 7.679, 13.336], [5.905, 2.967, 16.26], [1.596, 4.289, 14.394], [0.594, 6.063, 11.221], [0.696, 0.986, 16.614], [7.822, 6.01, 15.009], [7.6, 8.863, 20.829], [0.396, 5.408, 17.49]]}, "structure_after_r2SCAN": {"cell_angstrom": [10.5, 10.5, 30.0], "elements": "O O O O Si O Si O O O O O Si O O Si Si Si O Si Si O O O Si O Si O O Si O O O Si O O O O O Si Si O O Si O O O O O Si Si O O O O O O Si Si O Si O O O Si Si O O Si O O Si O O Hf Hf O O O O O O O O O Hf Hf O Hf O Hf Hf Hf Hf O O Hf O Hf O O O O O O O O Hf Hf O Hf Hf Hf O O O Hf O O O O O O Hf O Hf O O O O O O Hf Hf O O O Hf O O O O Hf Hf Po O O O O O Po O O O Po Ra Po O O O Po O Ra O O Po", "tags": "1011000011011110101110010000111011011111000100010111010000001110010100101121121211222112121112222122121112122222112222212112111112122121111222121111111111111111111111", "positions_angstrom": [[5.355, 7.192, 10.692], [8.443, 6.073, 7.913], [1.952, 6.478, 13.288], [1.617, 3.112, 16.292], [9.724, 2.888, 8.394], [2.887, 0.908, 8.099], [4.263, 3.494, 7.067], [10.034, 6.24, 5.903], [0.992, 9.132, 10.09], [8.018, 4.11, 12.911], [4.219, 4.968, 6.4], [8.827, 6.592, 10.421], [3.194, 1.891, 9.369], [2.947, 6.663, 10.742], [3.473, -0.326, 14.682], [7.697, 0.242, 5.924], [0.234, 1.898, 10.792], [8.454, 5.959, 6.28], [7.903, 0.947, 14.52], [9.007, 4.928, 13.9], [2.068, 5.812, 11.802], [3.634, 6.554, 8.262], [2.22, 6.694, 6.097], [6.914, 8.192, 12.76], [1.938, 1.7, 7.012], [7.77, 4.581, 5.69], [6.352, 8.117, 6.184], [4.83, 7.526, 6.04], [7.864, 4.246, 10.212], [6.938, 0.781, 15.904], [10.014, 3.127, 11.603], [3.028, 2.708, 6.311], [8.911, 8.924, 9.174], [8.765, 5.362, 9.371], [8.655, 2.882, 7.207], [9.626, 1.779, 9.568], [4.928, 9.548, 11.726], [10.191, 4.04, 14.513], [1.828, 2.05, 10.31], [8.362, 3.353, 11.518], [7.491, 9.409, 8.567], [9.236, 10.458, 5.481], [0.541, 7.594, 7.998], [0.662, 9.514, 11.643], [6.641, 9.567, 5.452], [3.904, 3.24, 8.659], [10.012, 4.357, 9.029], [6.469, 9.959, 9.724], [6.643, 8.289, 7.767], [3.993, 7.274, 9.711], [5.465, 8.004, 12.152], [0.044, 0.515, 11.621], [7.672, 0.173, 7.558], [9.988, 8.455, 12.032], [0.144, 10.117, 7.765], [0.609, 8.67, 5.597], [5.844, 3.1, 6.896], [0.024, 8.908, 8.846], [0.727, 7.261, 6.398], [7.322, 1.73, 5.372], [9.828, 6.873, 11.668], [9.425, 6.268, 13.093], [3.973, 8.894, 9.374], [1.306, 0.767, 5.84], [0.179, 10.134, 6.135], [4.894, 9.984, 10.15], [0.671, 2.4, 7.813], [9.005, 7.963, 16.798], [3.73, 6.478, 6.664], [7.495, 7.1, 5.638], [4.295, 1.002, 10.188], [7.357, 3.101, 6.278], [1.923, 9.455, 12.619], [2.502, 6.507, 19.492], [7.204, 6.195, 24.005], [0.58, 2.72, 20.233], [7.01, 8.883, 18.417], [8.352, 0.946, 24.433], [1.446, 4.192, 18.958], [8.678, 2.697, 22.62], [9.812, 1.113, 20.756], [9.556, -0.675, 18.886], [3.102, 4.442, 24.43], [0.704, 2.693, 22.427], [0.665, 7.945, 24.385], [0.516, -0.639, 20.269], [3.299, 0.497, 19.126], [8.353, 7.944, 24.433], [8.495, 1.208, 18.995], [5.953, 2.698, 22.42], [5.997, 6.368, 20.269], [5.786, 2.529, 20.226], [0.77, 6.103, 20.249], [7.204, 2.696, 24.006], [3.108, 7.949, 24.429], [5.912, 7.947, 24.374], [4.544, 7.948, 22.9], [4.49, 2.295, 18.674], [9.796, 7.946, 22.911], [3.107, 0.946, 24.429], [5.083, 6.759, 18.362], [3.423, 2.696, 22.612], [7.366, 2.919, 19.114], [5.191, 4.472, 20.635], [10.192, 6.274, 18.595], [3.428, 6.196, 22.62], [3.614, 7.766, 16.358], [4.543, 0.948, 22.899], [7.207, -0.806, 24.006], [0.663, 0.947, 24.388], [9.795, 0.947, 22.912], [1.957, 2.694, 24.01], [6.066, 9.489, 20.285], [1.842, 1.188, 20.351], [8.676, 6.199, 22.614], [5.907, 4.446, 24.377], [1.957, 6.196, 24.01], [5.954, 6.194, 22.418], [0.706, 6.198, 22.426], [4.798, 7.944, 20.821], [3.427, -0.802, 22.613], [1.928, 9.476, 19.045], [7.084, 0.739, 20.316], [1.962, -0.805, 24.011], [8.083, 0.956, 17.031], [8.675, 7.751, 18.96], [10.16, 2.292, 18.464], [10.172, 4.444, 20.841], [2.773, 0.951, 17.253], [0.66, 4.45, 24.378], [7.552, 6.058, 19.047], [8.35, 4.448, 24.429], [4.541, 4.445, 22.902], [3.23, 6.184, 17.697], [5.911, 0.948, 24.373], [3.692, 2.598, 14.558], [4.62, 0.81, 20.787], [5.452, 8.503, 17.203], [4.01, 4.482, 16.985], [8.68, -0.804, 22.62], [0.706, -0.805, 22.43], [5.955, -0.805, 22.42], [3.862, 2.5, 16.699], [9.791, 4.449, 22.905], [3.396, 1.046, 13.226], [5.525, 1.274, 13.238], [4.717, -0.814, 18.658], [6.37, -0.746, 15.785], [1.552, 5.882, 16.505], [2.411, 4.267, 12.051], [7.164, 0.37, 12.708], [6.317, 7.096, 15.957], [1.394, 1.892, 13.679], [10.245, 7.91, 20.64], [2.784, 8.13, 14.365], [6.728, 4.545, 17.086], [7.978, 7.731, 15.128], [7.592, 1.947, 11.478], [4.42, 7.553, 13.33], [5.764, 1.859, 16.168], [1.818, 3.792, 14.214], [0.609, 6.085, 11.13], [0.38, 0.471, 16.356], [8.257, 5.607, 15.156], [7.421, 7.988, 20.667], [0.293, 4.52, 17.298]]}, "run_times": ["melt and quench of 2 cells with the learned potential PET-MAD, 64 runs (166 atoms): 2,063 to 6,003 s each on 4 vCPUs (AMD EPYC, Intel Xeon).", "r²SCAN relaxation, 128 runs (166 atoms): 557 to 3,109 s each on 16 vCPUs (AMD EPYC, Intel Xeon).", "HSE06 single point, 4 runs (166 atoms): 847 to 1,569 s each on 16 vCPUs (AMD EPYC, Intel Xeon)."]}